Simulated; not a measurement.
{"formula": "Fe2IrPt6", "space_group": "Fmmm", "property": "altermagnetism and spin splitting", "method": {"name": "r²SCAN", "program": "dft", "known_error": "Its classing of a given order agreed with a second analysis for all 137 antiferromagnets in our tests, so it is as sure as the calculated order and structure."}, "notes": ["The values leave out spin–orbit coupling.", "The remaining notes are on the crystal's structure and ground state.", "r²SCAN puts the magnetic metals Cr, Fe and Co too low in energy beside many of their compounds, so one that has been made can seem unstable, most of all where that element is among its competing phases.", "r²SCAN can give a metal moments that are too large, or that the real one lacks, and can choose the wrong order."], "values": {"is_altermagnet": false, "largest_spin_moment_within_a_sphere_μB": 3.48}, "structure": {"cell": {"a": 3.876, "b": 11.634, "c": 11.666}, "sites": [["Fe", "8i", 0, 0, 0.342], ["Ir", "4a", 0, 0, 0], ["Pt", "8h", 0, 0.3362, 0], ["Pt", "16m", 0, 0.1572, 0.1696]], "relaxed_in": "r²SCAN", "starting_structure": "a calculated one from the Alexandria database"}, "ground_state": {"method": "r²SCAN", "program": "dft", "energy_above_hull_meV_per_atom": 40, "magnetic_order": "antiferromagnetic"}, "notes_on_the_results": {"notes": ["In the calculated order, spins are parallel out to 2.89 Å, and opposed in all of the Fe–Fe pairs at 3.69 Å and in none at 3.88 Å. The real crystal's pattern can be another.", "It isn't an altermagnet, since a translation takes one spin's atoms to the other's, which makes the two spins' bands the same at every k-point. None of the orders that were searched is one."]}}